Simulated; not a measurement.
{"formula": "KCuO2", "space_group": "Cmcm", "property": "elastic stiffness", "method": {"name": "r²SCAN, from the stresses under strains of about 1% with the atoms relaxed, at 0 K", "program": "dft", "known_error": "In our tests of r²SCAN on semiconductors and insulators without moments, the bulk modulus was typically 6% from the measured one (167 crystals), and the shear modulus 4%, mostly too high (57)."}, "notes": ["The constants are the independent ones, in Voigt's notation, with x along a and y in the plane of a and b.", "The first three moduli are a polycrystal's, as Hill's means of Reuss's and Voigt's bounds, and they give the sound speeds and the Debye temperature. The hydrostatic bulk modulus is a single crystal's, in the limit of zero pressure. The minimum conductivity is Cahill's estimate of what vibrations alone would carry in the same solid fully disordered, at high temperature, and isn't the crystal's.", "An elastically stable crystal can still have unstable vibrations.", "The remaining notes are on the crystal's structure and ground state.", "In our tests on oxides and fluorides of Cu or Ag that is beyond divalent, the gap in r²SCAN was typically 45 to 65% narrower than HSE06's, which may itself be too wide."], "caution": "Some of these results are doubtful; see the notes after them.", "structure": {"cell": {"a": 4.419, "b": 11.592, "c": 5.393}, "sites": [["K", "4c", 0, 0.1981, 0.25], ["Cu", "4c", 0, 0.4977, 0.25], ["O", "8f", 0, 0.3949, -0.0044]], "relaxed_in": "r²SCAN", "starting_structure": "a measured one from the Crystallography Open Database"}, "values": {"bulk_modulus_GPa": 40.9, "shear_modulus_GPa": 19.2, "young_modulus_GPa": 49.8, "poisson_ratio": 0.3, "elastically_stable": true, "elastic_constants_GPa": {"C11": 29.1, "C12": 29.2, "C13": 17.4, "C22": 88.1, "C23": 30.1, "C33": 211, "C44": 24.2, "C55": 9.2, "C66": 9.4}, "density_g_per_cm3": 3.24, "hydrostatic_bulk_modulus_GPa": 28.4, "bulk_modulus_bounds_GPa": [28.4, 53.5], "shear_modulus_bounds_GPa": [13.1, 25.3], "universal_anisotropy_index": 5.6, "bulk_over_shear_modulus": 2.13, "young_moduli_along_x_y_z_GPa": [19.1, 58.0, 198], "linear_compressibilities_along_x_y_z_per_TPa": [33.6, -0.5, 2.04], "longitudinal_sound_speed_km_per_s": 4.53, "transverse_sound_speed_km_per_s": 2.43, "mean_sound_speed_km_per_s": 2.72, "debye_temperature_K": 313, "minimum_lattice_thermal_conductivity_W_per_m_K": 0.78}, "ground_state": {"method": "r²SCAN", "program": "dft", "energy_above_hull_meV_per_atom": 0, "magnetic_order": "none"}, "notes_on_the_results": {"notes": ["The crystal is so anisotropic that its polycrystal's moduli are only a rough guide.", "The remaining notes are on the crystal's structure and ground state.", "Learned potentials relaxed some other structures of this formula and put them higher, and DFT didn't calculate them, so one may still be lower."]}, "run_times": {"this_property": ["r²SCAN relaxation in a fixed cell for the elastic constants, 4 runs (8 atoms, 144 k-points, 4 steps): 7 to 11 s each on 16 vCPUs (AMD EPYC), summing to 38 s.", "r²SCAN relaxation in a fixed cell for the elastic constants, 3 runs (8 atoms, 144 k-points): from 10 s (3 steps) to 12 s (1 step) on 4 vCPUs (AMD EPYC), summing to 32 s.", "Together these used 12 vCPU-minutes."]}}